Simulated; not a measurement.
{"formula": "KCr4O8", "space_group": "I4/m", "property": "surface energy and work function", "of": {"face": "(0 0 1)", "termination": "KCr4O8, with KCr4O8 at 1.47 Å beneath it as cut"}, "method": {"name": "r²SCAN on a slab", "program": "dft", "known_error": "In our r²SCAN tests on four faces of Fe and Ni, work functions were 0.25 to 1.0 eV too low, and Fe's mean surface energy matched measurement; other magnets' are untested."}, "notes": ["The slab was started in the crystal's magnetic order, and no other was tried at the face.", "The surface stress is rough: in our test on one face of a metal, it went from 0.8 to 1.9 N/m with the mesh and the thickness.", "The moments are sizes, for each element's outermost atoms, however deep those lie. Each is within a sphere whose radius is about 0.4 of its atom's shortest bond, so a change in that bond at the face changes the value by that alone.", "The cut breaks 16.8 Cr–O (1.90 to 1.96 Å) and 8.4 K–O (2.88 Å) bonds per nm², for the two new faces together.", "The slab's atoms weren't shaken in DFT, so any distortion that orders the orbitals at the face may have been missed. In our tests with a U on six faces whose ions have a choice of orbitals, shaking lowered two surface energies, by 12 and 23%.", "The slab is bare and stoichiometric. A learned potential (PET-OMat) chose its cut and starting positions, from which r²SCAN relaxed it. A reconstruction may have been missed, and no other thickness was tried.", "The remaining notes are on the crystal's structure and ground state.", "Without a U, r²SCAN can turn an insulating oxide or halide with moments into a metal.", "r²SCAN can give a metal moments that are too large, or that the real one lacks, and can choose the wrong order."], "caution": "Some of these results are doubtful; see the notes after them.", "structure": {"cell": {"a": 9.745, "c": 2.937}, "sites": [["K", "2a", 0, 0, 0], ["Cr", "8h", 0.1523, 0.3362, 0], ["O", "8h", 0.0398, 0.6627, 0], ["O", "8h", 0.2977, 0.6541, 0]], "relaxed_in": "r²SCAN", "starting_structure": "a calculated one from the Materials Project", "slab": {"atoms": 91, "thickness_A": 10.3, "surface_cell": {"a": 9.74, "b": 9.74, "gamma": 90.0}}}, "values": {"surface_energy_J_per_m2": 1.26, "work_function_eV": 5.27, "tensile_surface_stress_averaged_over_directions_N_per_m": -1.5, "outer_atoms_move_out_from_slab_middle_A": {"O": {"least": 0.13, "greatest": 0.97}, "K": 0.42, "Cr": -0.15}, "moment_within_spheres_of_topmost_atoms_μB": {"Cr": 0.86}, "their_moment_within_spheres_in_the_crystal_μB": {"Cr": 1.94}}, "ground_state": {"method": "r²SCAN", "program": "dft", "energy_above_hull_meV_per_atom": 0, "magnetic_order": "ferromagnetic"}, "notes_on_the_results": {"notes": ["Relaxing moves O atoms by up to 1.4 Å, so the values are of a face that has rearranged, and may no longer end as it was cut.", "In r²SCAN+U (U = 1 eV on Cr) the crystal is a metal. Here it's relaxed and cut without the U, which our slabs keep only for closed shells, or for magnets with a clear gap. The slab's d or f electrons may still have settled in other orbitals than the crystal's, which isn't checked directly."]}, "run_times": {"this_property": ["The learned potential PET-OMat, first guess at the structure, which DFT may not use (13 atoms): 10 s on 4 vCPUs (AMD EPYC).", "The learned potential PET-OMat, screening and relaxations of candidate slabs, 4 runs: from 1.9 min (at most 96 atoms, 1 face) to 4.4 min (at most 96 atoms, 13 faces) on 16 vCPUs (AMD EPYC), summing to 12 min.", "r²SCAN relaxation in a fixed cell, 3 runs (spin-polarised, cell with vacuum): from 2.3 min (91 atoms, 16 k-points, 12 steps) to 5.7 min (78 atoms, 28 k-points, 8 steps) on 16 vCPUs (AMD EPYC), summing to 11 min.", "r²SCAN single point, 6 runs (spin-polarised): from 68 s (13 atoms, 1,620 k-points) to 6.1 min (78 atoms, 60 k-points, cell with vacuum) on 16 vCPUs (AMD EPYC), summing to 17 min.", "Together these used 10 vCPU-hours.", "These runs were for 3 cuts of its faces together."]}}